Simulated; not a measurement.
{"formula": "Cs2Pm2HfTe6", "space_group": "C2/m", "property": "effective masses", "method": {"name": "r²SCAN+rVV10 without spin–orbit coupling or phonons, as the bare bands' conductivity masses, averaged over each edge's carriers at 300 K", "program": "Our DFT code and BoltzTraP2 26.3.1", "known_error": "We have no test with 4f electrons in the core, and in our tests against HSE06 with spin–orbit coupling, r²SCAN's mean masses were 8% off for the electrons of 12 semiconductors and 13% off for the holes of nine, which were mostly too light."}, "notes": ["A carrier's mass is the harmonic mean over directions.", "The distance to the next band is the least at one k-point, among the states within 0.1 eV of the edge.", "Spin–orbit coupling on its heavy atoms can change the masses markedly.", "Real 4f levels, which are left out, can lie within the gap, and then take the place of a band edge.", "Coordinates of k are in the reciprocal axes of the conventional cell.", "The remaining notes are on the crystal's structure and ground state.", "Pm is calculated as trivalent, with its 4f electrons held in the core, so their moment and levels are left out. Its PAW file is pslibrary's, regenerated with an added f projector that was set by agreement with VASP.", "Without spin–orbit coupling, a narrow gap in r²SCAN+rVV10 of a compound of Sb, Te, Hg or Tl can be too wide as well as too narrow.", "With spin–orbit coupling a gap in r²SCAN+rVV10 is usually too narrow, so it needn't be nearer the real one than the gap without.", "The ground state's values with spin–orbit coupling are our DFT code's without it, plus the changes that VASP finds in r²SCAN, since our DFT code can't add it with our PAW files that hold 4f electrons in the core."], "caution": "The crystal's structure or ground state is in some doubt; see the notes after the results.", "structure": {"cell": {"a": 7.629, "b": 13.157, "c": 9.423, "beta": 106.76}, "sites": [["Cs", "4g", 0, 0.1743, 0], ["Pm", "4h", 0, 0.3322, 0.5], ["Hf", "2c", 0, 0, 0.5], ["Te", "4i", 0.2444, 0, 0.3108], ["Te", "8j", 0.2252, 0.1538, 0.6914]], "relaxed_in": "r²SCAN+rVV10", "starting_structure": "a calculated one from the Alexandria database"}, "values": {"electron_mass_mₑ": 0.61, "electron_masses_by_direction_mₑ": {"along b": 0.31, "at 9° from the normal to the bc plane": 0.85, "at 9° from c": 1.9}, "electron_density_of_states_mass_mₑ": 0.91, "effective_density_of_conduction_states_at_300_K_per_cm3": 2.2e+19, "conduction_bottom_at": "zone-boundary point k = (0, 1, 0)", "distance_to_the_next_conduction_band_eV": 0.15, "hole_mass_mₑ": 0.5, "hole_masses_by_direction_mₑ": {"along b": 0.32, "along a": 0.36, "normal to the ab plane": 9.3}, "hole_density_of_states_mass_mₑ": 1.1, "effective_density_of_valence_states_at_300_K_per_cm3": 2.8e+19, "valence_top_at": "Γ", "distance_to_the_next_valence_band_eV": 0.0}, "ground_state": {"method": "r²SCAN+rVV10", "program": "our DFT code", "energy_above_hull_meV_per_atom": 28, "magnetic_order_without_4f_moments": "none"}, "notes_on_the_results": {"notes": ["The remaining notes are on the crystal's structure and ground state.", "The ground state's band edges weren't searched for again with spin–orbit coupling, so its gap with that may be too wide."]}, "run_times": {"this_property": ["Our DFT code, r²SCAN+rVV10 single point with band energies, 6 runs (11 atoms, 3×3×3 k-mesh): from 12 s (bands at 42 k-points) to 31 s (bands at 258 k-points) on 16 vCPUs, summing to 2.1 min.", "Our DFT code, r²SCAN+rVV10 single point with band energies (11 atoms, 3×3×3 k-mesh, bands at 1 k-point): 28 s on 4 vCPUs (Intel Xeon).", "BoltzTraP2, band interpolation and Boltzmann transport (11 atoms, 5 bands, 799 irreducible k-points): 18 s on 4 vCPUs (AMD EPYC).", "Together these used 37 vCPU-minutes."]}}